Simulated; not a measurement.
{"formula": "LiEu2(CN2)I3", "space_group": "Fd-3m", "property": "band gap and magnetic moments under pressure", "method": {"name": "r²SCAN, from cells of slightly less and more volume with the shape and atoms relaxed, at 0 K", "program": "dft", "known_error": "In our tests of r²SCAN on nine mostly stiff crystals without moments, the gap's dE/d ln V was on average 1.0 eV from the measured one and its dE/dP 7 meV per GPa, though a soft crystal's error per GPa can be many times that, and those tests say nothing of a magnet's slopes."}, "notes": ["The slopes leave out spin–orbit coupling, which can change them.", "The remaining notes are on the crystal's structure and ground state.", "r²SCAN can make the volume of a compound of divalent Eu 5% too small.", "r²SCAN puts europium's filled 4f states too high, so the real gap may be much wider than r²SCAN's.", "With spin–orbit coupling a gap in r²SCAN is usually too narrow, so it needn't be nearer the real one than the gap without.", "r²SCAN can choose the wrong magnetic order, or give one to a crystal that really has none."], "caution": "The crystal's structure or ground state is in some doubt; see the notes after the results.", "structure": {"origin_choice": 2, "cell": {"a": 15.193}, "sites": [["Li", "16c", 0, 0, 0], ["Eu", "32e", 0.283, 0.283, 0.283], ["C", "16d", 0.5, 0.5, 0.5], ["N", "32e", 0.4532, 0.4532, 0.4532], ["I", "48f", 0.3246, 0.125, 0.125]], "relaxed_in": "r²SCAN", "starting_structure": "a measured one from the Crystallography Open Database"}, "values": {"gap_slope_with_pressure_meV_per_GPa": -51.2, "gap_slope_with_log_volume_eV": 1.94, "least_direct_gap_slope_with_log_volume_eV": 1.83, "log_moment_slope_with_log_volume": 0.01, "hydrostatic_bulk_modulus_GPa": 37.8}, "ground_state": {"method": "r²SCAN", "program": "dft", "energy_above_hull_meV_per_atom": 0, "band_gap_eV": 1.24, "band_gap_with_spin_orbit_eV": 0.96, "magnetic_order": "ferromagnetic"}, "notes_on_the_results": {"notes": ["With 2% less and more volume (steps of 0.02 in ln V), and the shape and atoms relaxed, in the same magnetic order, the pressure changes by +0.79 and −0.72 GPa, which is a bulk modulus of 37.8 GPa.", "The r²SCAN gap changes by −38 meV when squeezed and by +39 meV when stretched, so dE/d ln V is 1.94 eV and dE/dP is −51.2 meV per GPa.", "The least direct gap changes by −36 meV when squeezed and by +37 meV when stretched, so its dE/d ln V is 1.83 eV and its dE/dP is −48.2 meV per GPa.", "The integral of the spin density's size, which is 1.58 μB per atom, changes by −0.01% when squeezed and by +0.01% when stretched, so d ln m/d ln V is 0.01. The net moment doesn't change.", "The remaining notes are on the crystal's structure and ground state.", "The competing phase LiI in space group P6_3mc has its ions in tetrahedra, and isn't the usual form, which is rock salt.", "The ground state's band edges weren't searched for again with spin–orbit coupling, so its gap with that may be too wide."]}, "run_times": {"this_property": ["r²SCAN relaxation in a fixed cell, 3 runs (36 atoms, 4×4×4 k-mesh, spin-polarised): from 46 s (1 step) to 69 s (4 steps) on 16 vCPUs (AMD EPYC), summing to 3.0 min.", "r²SCAN single point with band energies, 3 runs (36 atoms, 4×4×4 k-mesh, bands at 16 k-points, spin-polarised): 43 to 47 s each on 16 vCPUs (AMD EPYC), summing to 2.3 min.", "Together these used 83 vCPU-minutes."]}}